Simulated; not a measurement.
{"formula": "CaRh2Sb2", "space_group": "C2/m", "property": "optical response and colour of a metal", "method": {"name": "r²SCAN", "program": "dft", "known_error": "In our tests on 21 metals, its reflectance near 633 nm missed the measured one by 4 percentage points in the median, but by 19 to 28 in copper, TiN and AuAl₂, and in an earlier test by 38 in VN."}, "notes": ["The spectrum is that of independent particles, without local fields or spin–orbit coupling. The free electrons' damping isn't calculated, but taken as 0.1 eV. The transitions between bands are smeared by 0.1 eV, and their lifetimes, which would smooth peaks and dips, are left out.", "A reflectance is a flat surface's at normal incidence, and the colour is that of its mirror reflection in daylight. They and ε are means over polarisations. The film is free-standing and has that mean ε, and the sunlight is AM1.5G. The sphere is far smaller than the wavelength, and a value for a range is a mean over photon energy.", "The lowest plasmon is taken as the first energy at which ε₁ rises through zero with an ε₂ under 2, or under 5 if that zero is sharp. The strongest peak of energy loss can lie far higher. Over 8 eV ε₁ often grazes zero, so the plasmon can be many eV wide, and another zero could have counted. Its energy hasn't been tested against measurement."], "values": {"unscreened_plasma_energy_of_free_electrons_eV": 3.94, "least_unscreened_plasma_energy_over_polarisations_eV": 3.25, "polarisation_of_plasmon_and_onset": "in the direction in which the crystal conducts best", "lowest_plasmon_eV": 13.79, "interband_onset_eV": null, "reflectance_percent": {"450 nm": 41, "550 nm": 47, "633 nm": 48, "650 nm": 48}, "permittivity_at_633_nm": {"ε1": 1.9, "ε2": 17}, "interband_ε2": {"0.5 eV": 22, "0.75 eV": 22, "1 eV": 18, "1.25 eV": 14, "1.5 eV": 14, "2 eV": 16, "3 eV": 10, "5 eV": 6.7}, "colour_CIELAB": {"L*": 74, "a*": -2, "b*": 5, "C*": 6}, "sunlight_absorbed_by_an_opaque_piece_percent": 50, "daylight_through_a_10_nm_film_percent": 30, "width_of_hyperbolic_range_eV": 0.0, "absorption_of_a_small_sphere_in_water_um2_per_um3": {"400 to 700 nm": 18, "700 to 1350 nm": 7.4}, "mean_interband_ε2_from_800_to_2500_nm": 18}, "structure": {"cell": {"a": 5.975, "b": 7.161, "c": 5.759, "beta": 116.58}, "sites": [["Ca", "2a", 0, 0, 0], ["Rh", "4h", 0, 0.2114, 0.5], ["Sb", "4i", 0.3884, 0, 0.7089]], "relaxed_in": "r²SCAN", "starting_structure": "a calculated one from the Alexandria database"}, "ground_state": {"method": "r²SCAN", "program": "dft", "energy_above_hull_meV_per_atom": 50, "magnetic_order": "none"}, "notes_on_the_results": {"notes": ["The free electrons' plasma energy is 3.94 eV (4.4 nearly perpendicular to the ab plane, 4.1 along b and 3.3 at 7° from a). The plasmon is given for light polarised in the direction in which the crystal conducts best. That polarisation's ε₁ first rises through zero at 1.75 eV, but with an ε₂ of 10 that is too damped to count as a plasmon. The lowest zero that is sharp, or has little loss, is the plasmon at 13.79 eV.", "Up to 8 eV, the mean ε₂ of the transitions between bands has a local peak of 18 at 1.8 eV. For light polarised in the direction in which the crystal conducts best, the ε₂ of the transitions between bands is already over 1 at 0.3 eV, the lowest energy that is looked at, so no onset is given. A clear window, in which it stays under 1 just above the plasmon, is looked for only where the plasmon lies under 5 eV.", "At 633 nm, by axis, ε is −4.0 + 23i along b, 0.96 + 10i nearly perpendicular to the ab plane and 8.7 + 18i at 5° from a. Depending on the polarisation, the reflectance runs from 36 to 59%, a contrast of 23 points.", "The absorption of a small sphere of it in water has no strong, clear peak between 0.5 and 5 eV, but rises to 58 μm² per μm³ by 5 eV. The sphere's plasmon needs ε₁ near −3.5 and a small ε₂.", "From 1.83 eV to 4.93 eV, ε₁ is negative for one polarisation and positive for another, and that is the widest of several such stretches. But to count as hyperbolic it has to be larger in size than ε₂ in both, and no such range is 0.05 eV wide. Within that stretch it comes nearest at 2.64 eV, where ε is −3.5 + 11i along b and 4.4 + 12i at 40° from a."]}, "run_times": {"this_property": ["r²SCAN single point with independent-particle optics (5 atoms, 576 k-points, 288-point k-mesh for the optics, 86 bands, k·p interpolation between the k-points): 2.8 min on 4 vCPUs (Intel Xeon)."]}}